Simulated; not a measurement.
{"material": "monolayer WSe₂ on V(100)", "family": "contacts to monolayer semiconductors", "design": {"channel": "WSe2", "contact": "V", "face": "(100)"}, "system": "monolayer WSe₂ on V(100)", "channel": "WSe₂", "contact": "V", "contact_structure": "bcc", "contact_face": "(100)", "method": "One unstrained sheet on a slab of the contact, relaxed in r²SCAN+rVV10 by our DFT code, with 0.1 eV of Gaussian smearing, from a structure that the learned potential PET-MAD had chosen and relaxed. The free sheet's HSE06 band edges, with spin–orbit shifts from r²SCAN in VASP, are placed by the electrostatic potential at the sheet's innermost atoms. The values are the cells' weighted mean.", "check_against_measurements": {"summary": "Against published spectra of 18 monolayers on clean conductors (such as those of Bruix et al.), hole barriers were 0.20 eV off (root mean square, and 0.64 at worst), and the change from one channel to another 0.13 eV off, while three monolayer transistors' electron barriers (Xing et al. and Liu et al.) were 0.16 to 0.63 eV under the calculated ones. The change from one contact to another is much less sure: in those spectra it was 0.23 eV off, no better than predicting no change (0.20), and in devices, mostly of thicker flakes that were calculated as one sheet, it was 0.34 eV off against 0.42, a gain that rests on one laboratory's series, with only 5 of 14 large calculated changes measured at half their size or more. One more measured contact gave no result, as its relaxation didn't settle. A later comparison, with one spectrum each of MoSSe, WSSe, PtTe₂, phosphorene, arsenene and PbI₂ (such as that of Sakano et al.), was worse: their hole barriers were 0.38 eV off (0.73 for phosphorene), and a change of channel 0.41 eV, against 0.73 for predicting none. Beyond those, only the dichalcogenides of Mo and W, PtSe₂, InSe and GaSe were compared. The other properties, the metallic compounds and most of the other contacts weren't.", "properties": {"electron barrier": {"bar": "missed, with an error of 0.23 eV in a change of contact in spectra, against 0.20 for predicting no change, though it met the bar in devices and, over all the spectra, for a change of channel", "least_change_taken_as_resolved": "0.45 eV"}, "hole barrier": {"bar": "missed, with an error of 0.23 eV in a change of contact in spectra, against 0.20 for predicting no change, though it met the bar in devices and, over all the spectra, for a change of channel", "least_change_taken_as_resolved": "0.45 eV"}}, "failed": {"a barrier's change between two contacts, against spectra": "an error in a change of 0.23 eV, against a bar of 0.40 and 0.20 for predicting no change, though it beat that against devices"}}, "limits": "This is an ideal, clean and static contact to an undoped sheet, unlike a metal that is evaporated straight onto one. The free sheet's edges are moved rigidly, which leaves out the contact's screening of the gap and the mixing of their states. Barriers read from transistors can be far lower. Only pure Fe, Co and Ni have spin, and no charge density wave is looked for, though a contact's free top layer can relax into one. The sheet can shift one thin slab's work function by up to about 0.3 eV.", "caution": "Some of these results are doubtful; see the notes after them.", "definitions": "The electron barrier is the sheet's conduction edge less the Fermi level, and the hole barrier the Fermi level less its valence edge. The spacing is between the two facing planes of atoms. The work of separation parts the two without letting either relax.", "free_sheet": {"structure": "2H", "lattice_A": [3.299, 3.299], "ionisation_energy_eV": 5.229, "electron_affinity_eV": 3.48}, "values": {"electron_barrier_eV": 0.754, "hole_barrier_eV": 0.995, "work_function_of_slab_underside_eV": 3.888, "vacuum_level_change_on_adding_sheet_eV": 0.324, "rigid_work_of_separation_J_per_m2": 1.955, "spacing_between_outer_planes_A": 2.334}, "cells": [{"contact_thickness": "6 planes", "contact_strains": [0.0163, -0.0221], "area_A2": 131.94, "weight": 0.5, "values": {"electron_barrier_eV": 0.749, "hole_barrier_eV": 1.001, "work_function_of_slab_underside_eV": 3.884, "vacuum_level_change_on_adding_sheet_eV": 0.323, "rigid_work_of_separation_J_per_m2": 1.931, "spacing_between_outer_planes_A": 2.338}, "largest_force_eV_per_A": 0.035, "structure_from_learned_potential": {"cell_A": [[-1.649, 8.57, 0.0], [-14.844, -2.857, 0.0], [0.0, 0.0, 27.127]], "symbols": ["W", "Se", "Se", "W", "Se", "Se", "W", "Se", "Se", "W", "Se", "Se", "W", "Se", "Se", "W", "Se", "Se", "W", "Se", "Se", "W", "Se", "Se", "W", "Se", "Se", "W", "Se", "Se", "W", "Se", "Se", "W", "Se", "Se", "W", "Se", "Se", "W", "Se", "Se", "V", "V", "V", "V", "V", "V", "V", "V", "V", "V", "V", "V", "V", "V", "V", "V", "V", "V", "V", "V", "V", "V", "V", "V", "V", "V", "V", "V", "V", "V", "V", "V", "V", "V", "V", "V", "V", "V", "V", "V", "V", "V", "V", "V", "V", "V", "V", "V", "V", "V", "V", "V", "V", "V", "V", "V", "V", "V", "V", "V", "V", "V", "V", "V", "V", "V", "V", "V", "V", "V", "V", "V", "V", "V", "V", "V", "V", "V", "V", "V", "V", "V", "V", "V", "V", "V", "V", "V", "V", "V"], "positions_A": [[-14.635, 6.931, 18.435], [-14.593, 8.847, 20.098], [-14.641, 8.829, 16.77], [-16.269, 9.78, 18.452], [-16.26, 11.704, 20.089], [-16.306, 11.642, 16.726], [-11.358, 6.952, 18.357], [-11.295, 8.859, 20.026], [-11.341, 8.872, 16.697], [-12.973, 9.804, 18.394], [-12.954, 11.735, 20.01], [-13.031, 11.671, 16.658], [-14.652, 12.674, 18.386], [-14.607, 14.557, 20.068], [-14.68, 14.572, 16.716], [-8.052, 6.934, 18.327], [-8.063, 8.822, 20.013], [-7.984, 8.881, 16.656], [-9.676, 9.82, 18.33], [-9.697, 11.718, 19.974], [-9.679, 11.674, 16.473], [-11.333, 12.663, 18.307], [-11.336, 14.546, 19.983], [-11.373, 14.594, 16.635], [-4.74, 6.916, 18.41], [-4.759, 8.798, 20.103], [-4.698, 8.823, 16.754], [-6.37, 9.754, 18.403], [-6.437, 11.691, 20.028], [-6.321, 11.667, 16.725], [-8.071, 12.651, 18.316], [-8.083, 14.525, 20.005], [-8.012, 14.585, 16.621], [-1.439, 6.915, 18.438], [-1.427, 8.812, 20.114], [-1.447, 8.822, 16.784], [-3.086, 9.762, 18.459], [-3.075, 11.676, 20.127], [-3.057, 11.652, 16.783], [-4.704, 12.623, 18.443], [-4.751, 14.533, 20.095], [-4.727, 14.495, 16.75], [-12.831, 3.302, 14.485], [-9.764, 3.817, 14.594], [-6.729, 4.375, 14.535], [-4.034, 5.431, 14.36], [-1.033, 5.834, 14.397], [-12.574, 0.61, 14.277], [-9.504, 1.137, 14.277], [-6.628, 1.617, 14.372], [-3.781, 2.528, 14.326], [-0.749, 3.003, 14.29], [-11.794, -2.395, 14.214], [-8.777, -1.921, 14.249], [-5.769, -1.368, 14.439], [-3.016, -0.412, 14.286], [0.043, 0.041, 14.25], [-11.723, 5.078, 12.976], [-8.72, 5.653, 12.991], [-5.805, 6.3, 12.9], [-2.845, 6.911, 12.911], [-14.716, 4.568, 12.943], [-11.204, 2.27, 12.942], [-8.226, 2.835, 12.932], [-5.295, 3.449, 12.868], [-2.35, 4.06, 12.947], [-14.204, 1.736, 12.946], [-10.67, -0.6, 12.933], [-7.689, -0.05, 12.958], [-4.752, 0.589, 12.97], [-1.787, 1.2, 12.952], [-13.653, -1.128, 12.934], [-8.907, -1.714, 11.437], [-5.938, -1.143, 11.437], [-2.969, -0.571, 11.437], [0.0, 0.0, 11.437], [-11.876, -2.286, 11.437], [-10.006, 4.0, 11.437], [-7.037, 4.571, 11.437], [-4.068, 5.142, 11.437], [-1.1, 5.714, 11.437], [-12.975, 3.428, 11.437], [-9.456, 1.143, 11.437], [-6.488, 1.714, 11.437], [-3.519, 2.286, 11.437], [-0.55, 2.857, 11.437], [-12.425, 0.571, 11.437], [-7.697, 0.0, 9.861], [-4.728, 0.571, 9.861], [-1.759, 1.143, 9.861], [-13.635, -1.143, 9.861], [-10.666, -0.571, 9.861], [-8.797, 5.714, 9.861], [-5.828, 6.285, 9.861], [-2.859, 6.856, 9.861], [-14.734, 4.571, 9.861], [-11.766, 5.142, 9.861], [-8.247, 2.857, 9.861], [-5.278, 3.428, 9.861], [-2.309, 4.0, 9.861], [-14.185, 1.714, 9.861], [-11.216, 2.286, 9.861], [-6.488, 1.714, 8.354], [-3.519, 2.286, 8.354], [-0.55, 2.857, 8.354], [-12.425, 0.571, 8.354], [-9.456, 1.143, 8.354], [-5.938, -1.143, 8.354], [-2.969, -0.571, 8.354], [0.0, 0.0, 8.354], [-11.876, -2.286, 8.354], [-8.907, -1.714, 8.354], [-7.037, 4.571, 8.354], [-4.068, 5.142, 8.354], [-1.1, 5.714, 8.354], [-12.975, 3.428, 8.354], [-10.006, 4.0, 8.354], [-5.278, 3.428, 7.0], [-2.309, 4.0, 7.0], [-14.185, 1.714, 7.0], [-11.216, 2.286, 7.0], [-8.247, 2.857, 7.0], [-4.728, 0.571, 7.0], [-1.759, 1.143, 7.0], [-13.635, -1.143, 7.0], [-10.666, -0.571, 7.0], [-7.697, 0.0, 7.0], [-5.828, 6.285, 7.0], [-2.859, 6.856, 7.0], [-14.734, 4.571, 7.0], [-11.766, 5.142, 7.0], [-8.797, 5.714, 7.0]]}, "structure_after_dft": {"cell_A": [[-1.649, 8.57, 0.0], [-14.844, -2.857, 0.0], [0.0, 0.0, 27.127]], "symbols": ["W", "Se", "Se", "W", "Se", "Se", "W", "Se", "Se", "W", "Se", "Se", "W", "Se", "Se", "W", "Se", "Se", "W", "Se", "Se", "W", "Se", "Se", "W", "Se", "Se", "W", "Se", "Se", "W", "Se", "Se", "W", "Se", "Se", "W", "Se", "Se", "W", "Se", "Se", "V", "V", "V", "V", "V", "V", "V", "V", "V", "V", "V", "V", "V", "V", "V", "V", "V", "V", "V", "V", "V", "V", "V", "V", "V", "V", "V", "V", "V", "V", "V", "V", "V", "V", "V", "V", "V", "V", "V", "V", "V", "V", "V", "V", "V", "V", "V", "V", "V", "V", "V", "V", "V", "V", "V", "V", "V", "V", "V", "V", "V", "V", "V", "V", "V", "V", "V", "V", "V", "V", "V", "V", "V", "V", "V", "V", "V", "V", "V", "V", "V", "V", "V", "V", "V", "V", "V", "V", "V", "V"], "positions_A": [[-14.827, 6.692, 18.404], [-14.781, 8.605, 20.057], [-14.785, 8.603, 16.717], [-16.459, 9.512, 18.401], [-16.464, 11.429, 20.046], [-16.503, 11.404, 16.696], [-11.527, 6.687, 18.371], [-11.472, 8.62, 20.01], [-11.37, 8.715, 16.75], [-13.15, 9.603, 18.392], [-13.196, 11.481, 20.055], [-13.14, 11.495, 16.693], [-14.842, 12.424, 18.373], [-14.815, 14.314, 20.044], [-14.845, 14.347, 16.706], [-8.261, 6.621, 18.409], [-8.22, 8.5, 20.118], [-8.162, 8.59, 16.719], [-9.693, 9.649, 18.466], [-9.944, 11.43, 20.209], [-9.854, 11.417, 15.412], [-11.483, 12.397, 18.47], [-11.566, 14.301, 20.069], [-11.525, 14.267, 16.694], [-4.938, 6.605, 18.427], [-4.903, 8.492, 20.125], [-4.923, 8.513, 16.764], [-6.543, 9.446, 18.473], [-6.597, 11.399, 20.087], [-6.603, 11.302, 16.727], [-8.347, 12.136, 18.429], [-8.258, 14.16, 20.028], [-8.266, 14.117, 16.756], [-1.648, 6.639, 18.404], [-1.602, 8.543, 20.079], [-1.647, 8.567, 16.749], [-3.274, 9.483, 18.448], [-3.256, 11.407, 20.085], [-3.276, 11.359, 16.726], [-4.921, 12.316, 18.417], [-4.931, 14.227, 20.069], [-4.966, 14.211, 16.736], [-12.877, 3.346, 14.408], [-10.083, 4.065, 14.367], [-6.965, 4.735, 14.268], [-4.024, 5.287, 14.249], [-1.036, 5.721, 14.301], [-12.443, 0.502, 14.247], [-9.464, 0.986, 14.26], [-6.387, 1.63, 14.268], [-3.602, 2.392, 14.336], [-0.596, 2.903, 14.29], [-11.907, -2.385, 14.216], [-8.928, -1.788, 14.382], [-5.914, -1.118, 14.372], [-2.95, -0.446, 14.244], [-0.012, 0.021, 14.204], [-11.772, 5.125, 12.921], [-8.795, 5.733, 12.916], [-5.793, 6.334, 12.882], [-2.838, 6.884, 12.882], [-14.733, 4.552, 12.904], [-11.213, 2.258, 12.912], [-8.243, 2.862, 12.842], [-5.27, 3.468, 12.899], [-2.315, 4.021, 12.91], [-14.175, 1.705, 12.913], [-10.694, -0.614, 12.887], [-7.699, -0.021, 12.91], [-4.713, 0.585, 12.897], [-1.764, 1.171, 12.906], [-13.652, -1.154, 12.885], [-8.907, -1.714, 11.432], [-5.938, -1.143, 11.432], [-2.969, -0.571, 11.432], [0.0, 0.0, 11.432], [-11.876, -2.286, 11.432], [-10.006, 4.0, 11.432], [-7.037, 4.571, 11.432], [-4.068, 5.142, 11.432], [-1.1, 5.714, 11.432], [-12.975, 3.428, 11.432], [-9.456, 1.143, 11.432], [-6.488, 1.714, 11.432], [-3.519, 2.286, 11.432], [-0.55, 2.857, 11.432], [-12.425, 0.571, 11.432], [-7.697, 0.0, 9.883], [-4.728, 0.571, 9.883], [-1.759, 1.143, 9.883], [-13.635, -1.143, 9.883], [-10.666, -0.571, 9.883], [-8.797, 5.714, 9.883], [-5.828, 6.285, 9.883], [-2.859, 6.856, 9.883], [-14.734, 4.571, 9.883], [-11.766, 5.142, 9.883], [-8.247, 2.857, 9.883], [-5.278, 3.428, 9.883], [-2.309, 4.0, 9.883], [-14.185, 1.714, 9.883], [-11.216, 2.286, 9.883], [-6.488, 1.714, 8.4], [-3.519, 2.286, 8.4], [-0.55, 2.857, 8.4], [-12.425, 0.571, 8.4], [-9.456, 1.143, 8.4], [-5.938, -1.143, 8.4], [-2.969, -0.571, 8.4], [0.0, 0.0, 8.4], [-11.876, -2.286, 8.4], [-8.907, -1.714, 8.4], [-7.037, 4.571, 8.4], [-4.068, 5.142, 8.4], [-1.1, 5.714, 8.4], [-12.975, 3.428, 8.4], [-10.006, 4.0, 8.4], [-5.278, 3.428, 7.087], [-2.309, 4.0, 7.087], [-14.185, 1.714, 7.087], [-11.216, 2.286, 7.087], [-8.247, 2.857, 7.087], [-4.728, 0.571, 7.087], [-1.759, 1.143, 7.087], [-13.635, -1.143, 7.087], [-10.666, -0.571, 7.087], [-7.697, 0.0, 7.087], [-5.828, 6.285, 7.087], [-2.859, 6.856, 7.087], [-14.734, 4.571, 7.087], [-11.766, 5.142, 7.087], [-8.797, 5.714, 7.087]]}}, {"contact_thickness": "7 planes", "contact_strains": [0.0163, -0.0221], "area_A2": 131.94, "weight": 0.5, "values": {"electron_barrier_eV": 0.759, "hole_barrier_eV": 0.99, "work_function_of_slab_underside_eV": 3.892, "vacuum_level_change_on_adding_sheet_eV": 0.325, "rigid_work_of_separation_J_per_m2": 1.979, "spacing_between_outer_planes_A": 2.331}, "largest_force_eV_per_A": 0.081, "structure_from_learned_potential": {"cell_A": [[-1.649, 8.57, 0.0], [-14.844, -2.857, 0.0], [0.0, 0.0, 28.636]], "symbols": ["W", "Se", "Se", "W", "Se", "Se", "W", "Se", "Se", "W", "Se", "Se", "W", "Se", "Se", "W", "Se", "Se", "W", "Se", "Se", "W", "Se", "Se", "W", "Se", "Se", "W", "Se", "Se", "W", "Se", "Se", "W", "Se", "Se", "W", "Se", "Se", "W", "Se", "Se", "V", "V", "V", "V", "V", "V", "V", "V", "V", "V", "V", "V", "V", "V", "V", "V", "V", "V", "V", "V", "V", "V", "V", "V", "V", "V", "V", "V", "V", "V", "V", "V", "V", "V", "V", "V", "V", "V", "V", "V", "V", "V", "V", "V", "V", "V", "V", "V", "V", "V", "V", "V", "V", "V", "V", "V", "V", "V", "V", "V", "V", "V", "V", "V", "V", "V", "V", "V", "V", "V", "V", "V", "V", "V", "V", "V", "V", "V", "V", "V", "V", "V", "V", "V", "V", "V", "V", "V", "V", "V", "V", "V", "V", "V", "V", "V", "V", "V", "V", "V", "V", "V", "V", "V", "V"], "positions_A": [[-22.751, 5.775, 19.945], [-22.74, 7.67, 21.621], [-22.762, 7.681, 18.291], [-24.4, 8.62, 19.967], [-24.388, 10.534, 21.636], [-24.371, 10.511, 18.292], [-19.471, 5.818, 19.893], [-19.428, 7.702, 21.575], [-19.5, 7.716, 18.223], [-21.105, 8.646, 19.942], [-21.063, 10.561, 21.606], [-21.11, 10.545, 18.279], [-22.738, 11.495, 19.96], [-22.728, 13.42, 21.595], [-22.774, 13.355, 18.231], [-16.154, 5.809, 19.818], [-16.156, 7.692, 21.493], [-16.192, 7.739, 18.144], [-17.827, 8.667, 19.866], [-17.766, 10.572, 21.536], [-17.811, 10.588, 18.207], [-19.442, 11.518, 19.904], [-19.424, 13.45, 21.519], [-19.499, 13.384, 18.167], [-12.889, 5.795, 19.829], [-12.902, 7.671, 21.515], [-12.829, 7.728, 18.13], [-14.521, 8.65, 19.837], [-14.533, 10.536, 21.524], [-14.454, 10.596, 18.166], [-16.146, 11.533, 19.842], [-16.167, 13.432, 21.485], [-16.149, 13.389, 17.993], [-9.523, 5.767, 19.953], [-9.568, 7.679, 21.603], [-9.545, 7.638, 18.259], [-11.208, 8.632, 19.92], [-11.227, 10.513, 21.613], [-11.17, 10.538, 18.265], [-12.84, 11.469, 19.914], [-12.904, 13.406, 21.54], [-12.791, 13.382, 18.237], [-13.122, 3.328, 15.891], [-10.28, 4.256, 15.834], [-7.247, 4.728, 15.793], [-4.224, 5.197, 15.785], [-1.146, 5.71, 15.788], [-12.234, 0.338, 15.961], [-9.522, 1.311, 15.802], [-6.442, 1.746, 15.759], [-3.43, 2.168, 15.721], [-0.412, 2.644, 15.758], [-11.554, -2.491, 16.057], [-8.902, -1.387, 15.885], [-5.89, -1.008, 15.922], [-2.825, -0.702, 16.01], [0.257, -0.191, 16.11], [-11.788, 5.168, 14.378], [-8.847, 5.78, 14.462], [-5.853, 6.311, 14.459], [-2.847, 6.842, 14.455], [-14.711, 4.55, 14.442], [-11.243, 2.308, 14.48], [-8.278, 2.917, 14.462], [-5.298, 3.444, 14.448], [-2.313, 3.972, 14.445], [-14.175, 1.663, 14.471], [-10.649, -0.555, 14.401], [-7.688, 0.056, 14.424], [-4.711, 0.566, 14.457], [-1.714, 1.074, 14.488], [-13.553, -1.205, 14.505], [-8.907, -1.714, 12.929], [-5.938, -1.143, 12.929], [-2.969, -0.571, 12.929], [0.0, 0.0, 12.929], [-11.876, -2.286, 12.929], [-10.006, 4.0, 12.929], [-7.037, 4.571, 12.929], [-4.068, 5.142, 12.929], [-1.1, 5.714, 12.929], [-12.975, 3.428, 12.929], [-9.456, 1.143, 12.929], [-6.488, 1.714, 12.929], [-3.519, 2.286, 12.929], [-0.55, 2.857, 12.929], [-12.425, 0.571, 12.929], [-7.697, 0.0, 11.413], [-4.728, 0.571, 11.413], [-1.759, 1.143, 11.413], [-13.635, -1.143, 11.413], [-10.666, -0.571, 11.413], [-8.797, 5.714, 11.413], [-5.828, 6.285, 11.413], [-2.859, 6.856, 11.413], [-14.734, 4.571, 11.413], [-11.766, 5.142, 11.413], [-8.247, 2.857, 11.413], [-5.278, 3.428, 11.413], [-2.309, 4.0, 11.413], [-14.185, 1.714, 11.413], [-11.216, 2.286, 11.413], [-6.488, 1.714, 9.872], [-3.519, 2.286, 9.872], [-0.55, 2.857, 9.872], [-12.425, 0.571, 9.872], [-9.456, 1.143, 9.872], [-5.938, -1.143, 9.872], [-2.969, -0.571, 9.872], [0.0, 0.0, 9.872], [-11.876, -2.286, 9.872], [-8.907, -1.714, 9.872], [-7.037, 4.571, 9.872], [-4.068, 5.142, 9.872], [-1.1, 5.714, 9.872], [-12.975, 3.428, 9.872], [-10.006, 4.0, 9.872], [-5.278, 3.428, 8.354], [-2.309, 4.0, 8.354], [-14.185, 1.714, 8.354], [-11.216, 2.286, 8.354], [-8.247, 2.857, 8.354], [-4.728, 0.571, 8.354], [-1.759, 1.143, 8.354], [-13.635, -1.143, 8.354], [-10.666, -0.571, 8.354], [-7.697, 0.0, 8.354], [-5.828, 6.285, 8.354], [-2.859, 6.856, 8.354], [-14.734, 4.571, 8.354], [-11.766, 5.142, 8.354], [-8.797, 5.714, 8.354], [-4.068, 5.142, 7.0], [-15.944, 2.857, 7.0], [-12.975, 3.428, 7.0], [-10.006, 4.0, 7.0], [-7.037, 4.571, 7.0], [-3.519, 2.286, 7.0], [-15.394, 0.0, 7.0], [-12.425, 0.571, 7.0], [-9.456, 1.143, 7.0], [-6.488, 1.714, 7.0], [-2.969, -0.571, 7.0], [-14.844, -2.857, 7.0], [-11.876, -2.286, 7.0], [-8.907, -1.714, 7.0], [-5.938, -1.143, 7.0]]}, "structure_after_dft": {"cell_A": [[-1.649, 8.57, 0.0], [-14.844, -2.857, 0.0], [0.0, 0.0, 28.636]], "symbols": ["W", "Se", "Se", "W", "Se", "Se", "W", "Se", "Se", "W", "Se", "Se", "W", "Se", "Se", "W", "Se", "Se", "W", "Se", "Se", "W", "Se", "Se", "W", "Se", "Se", "W", "Se", "Se", "W", "Se", "Se", "W", "Se", "Se", "W", "Se", "Se", "W", "Se", "Se", "V", "V", "V", "V", "V", "V", "V", "V", "V", "V", "V", "V", "V", "V", "V", "V", "V", "V", "V", "V", "V", "V", "V", "V", "V", "V", "V", "V", "V", "V", "V", "V", "V", "V", "V", "V", "V", "V", "V", "V", "V", "V", "V", "V", "V", "V", "V", "V", "V", "V", "V", "V", "V", "V", "V", "V", "V", "V", "V", "V", "V", "V", "V", "V", "V", "V", "V", "V", "V", "V", "V", "V", "V", "V", "V", "V", "V", "V", "V", "V", "V", "V", "V", "V", "V", "V", "V", "V", "V", "V", "V", "V", "V", "V", "V", "V", "V", "V", "V", "V", "V", "V", "V", "V", "V"], "positions_A": [[-22.899, 5.58, 19.924], [-22.854, 7.484, 21.598], [-22.902, 7.509, 18.265], [-24.527, 8.428, 19.968], [-24.51, 10.348, 21.611], [-24.524, 10.308, 18.25], [-19.596, 5.65, 19.89], [-19.569, 7.54, 21.56], [-19.609, 7.57, 18.215], [-21.233, 8.487, 19.921], [-21.183, 10.396, 21.581], [-21.193, 10.401, 18.241], [-22.863, 11.303, 19.93], [-22.868, 13.228, 21.566], [-22.906, 13.192, 18.22], [-16.245, 5.614, 19.979], [-16.323, 7.522, 21.574], [-16.287, 7.486, 18.2], [-17.936, 8.479, 19.879], [-17.875, 10.41, 21.522], [-17.78, 10.511, 18.258], [-19.556, 11.394, 19.911], [-19.601, 13.274, 21.571], [-19.553, 13.28, 18.204], [-13.096, 5.357, 19.946], [-13.02, 7.387, 21.538], [-13.026, 7.334, 18.267], [-14.67, 8.416, 19.914], [-14.629, 10.295, 21.626], [-14.568, 10.389, 18.229], [-16.099, 11.446, 19.977], [-16.352, 13.226, 21.721], [-16.285, 13.207, 16.893], [-9.679, 5.544, 19.94], [-9.691, 7.459, 21.588], [-9.72, 7.438, 18.256], [-11.347, 8.4, 19.94], [-11.315, 10.289, 21.638], [-11.33, 10.313, 18.284], [-12.953, 11.248, 19.986], [-13.004, 13.194, 21.609], [-13.008, 13.104, 18.234], [-12.803, 3.426, 15.779], [-10.026, 4.233, 15.881], [-7.119, 4.707, 15.801], [-4.1, 5.127, 15.742], [-1.053, 5.616, 15.764], [-12.324, 0.707, 15.871], [-9.389, 1.377, 15.769], [-6.472, 1.794, 15.727], [-3.527, 2.221, 15.726], [-0.538, 2.861, 15.9], [-11.752, -2.027, 15.764], [-8.765, -1.461, 15.775], [-5.789, -1.045, 15.855], [-2.831, -0.618, 15.955], [-0.033, 0.153, 15.887], [-11.743, 5.213, 14.407], [-8.797, 5.772, 14.417], [-5.804, 6.301, 14.423], [-2.846, 6.845, 14.423], [-14.719, 4.598, 14.337], [-11.181, 2.326, 14.402], [-8.237, 2.916, 14.404], [-5.286, 3.44, 14.392], [-2.325, 3.974, 14.404], [-14.17, 1.713, 14.424], [-10.606, -0.485, 14.377], [-7.661, 0.059, 14.388], [-4.717, 0.571, 14.419], [-1.759, 1.143, 14.442], [-13.626, -1.097, 14.419], [-8.907, -1.714, 12.92], [-5.938, -1.143, 12.92], [-2.969, -0.571, 12.92], [0.0, 0.0, 12.92], [-11.876, -2.286, 12.92], [-10.006, 4.0, 12.92], [-7.037, 4.571, 12.92], [-4.068, 5.142, 12.92], [-1.1, 5.714, 12.92], [-12.975, 3.428, 12.92], [-9.456, 1.143, 12.92], [-6.488, 1.714, 12.92], [-3.519, 2.286, 12.92], [-0.55, 2.857, 12.92], [-12.425, 0.571, 12.92], [-7.697, 0.0, 11.415], [-4.728, 0.571, 11.415], [-1.759, 1.143, 11.415], [-13.635, -1.143, 11.415], [-10.666, -0.571, 11.415], [-8.797, 5.714, 11.415], [-5.828, 6.285, 11.415], [-2.859, 6.856, 11.415], [-14.734, 4.571, 11.415], [-11.766, 5.142, 11.415], [-8.247, 2.857, 11.415], [-5.278, 3.428, 11.415], [-2.309, 4.0, 11.415], [-14.185, 1.714, 11.415], [-11.216, 2.286, 11.415], [-6.488, 1.714, 9.894], [-3.519, 2.286, 9.894], [-0.55, 2.857, 9.894], [-12.425, 0.571, 9.894], [-9.456, 1.143, 9.894], [-5.938, -1.143, 9.894], [-2.969, -0.571, 9.894], [0.0, 0.0, 9.894], [-11.876, -2.286, 9.894], [-8.907, -1.714, 9.894], [-7.037, 4.571, 9.894], [-4.068, 5.142, 9.894], [-1.1, 5.714, 9.894], [-12.975, 3.428, 9.894], [-10.006, 4.0, 9.894], [-5.278, 3.428, 8.398], [-2.309, 4.0, 8.398], [-14.185, 1.714, 8.398], [-11.216, 2.286, 8.398], [-8.247, 2.857, 8.398], [-4.728, 0.571, 8.398], [-1.759, 1.143, 8.398], [-13.635, -1.143, 8.398], [-10.666, -0.571, 8.398], [-7.697, 0.0, 8.398], [-5.828, 6.285, 8.398], [-2.859, 6.856, 8.398], [-14.734, 4.571, 8.398], [-11.766, 5.142, 8.398], [-8.797, 5.714, 8.398], [-4.068, 5.142, 7.086], [-15.944, 2.857, 7.086], [-12.975, 3.428, 7.086], [-10.006, 4.0, 7.086], [-7.037, 4.571, 7.086], [-3.519, 2.286, 7.086], [-15.394, 0.0, 7.086], [-12.425, 0.571, 7.086], [-9.456, 1.143, 7.086], [-6.488, 1.714, 7.086], [-2.969, -0.571, 7.086], [-14.844, -2.857, 7.086], [-11.876, -2.286, 7.086], [-8.907, -1.714, 7.086], [-5.938, -1.143, 7.086]]}}], "notes_on_the_results": {"notes": ["in the first cell, the atoms of the sheet's lowest plane lie from 1.12 to 2.47 Å over the contact's top plane, and the barriers are means over places that differ by up to 0.51 eV", "in the second cell, the atoms of the sheet's lowest plane lie from 1.08 to 2.47 Å over the contact's top plane, and the barriers are means over places that differ by up to 0.49 eV", "a bond in the sheet has changed by over 10%, so the barriers only say where the free sheet's edges would lie"]}, "run_times": ["starting structure from the learned potential PET-MAD, 2 runs (132 to 147 atoms): 78 to 97 s each on 16 vCPUs (AMD EPYC).", "r²SCAN+rVV10 relaxation in our DFT code, 4 runs (132 to 147 atoms): 1,589 to 5,819 s each on 60 vCPUs (AMD EPYC, Intel Xeon).", "r²SCAN+rVV10 single point in our DFT code, 2 runs (132 to 147 atoms): 343 to 440 s each on 60 vCPUs (AMD EPYC, Intel Xeon).", "r²SCAN+rVV10 single points on the whole and its two parts in our DFT code, 2 runs (132 to 147 atoms): 287 to 395 s each on 60 vCPUs (AMD EPYC)."]}